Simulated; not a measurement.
{"fragment": "Sc(CH3NCH2)", "formula": "ScC2H5N", "face": "ScSi(010)", "about": "Part of a network of reactions for the thermal atomic layer deposition of ScSi on itself. The slab was cut from the crystal at rev-vdW-DF2's lattice (a = 3.975, b = 9.870, c = 3.658 Å), and is 7.6 Å thick, with its lowest 50% of atoms held and Sc and Si outermost. In rev-vdW-DF2 it had the lowest surface energy of 26 endings of 9 low-index faces that aren't polar, each in its smallest cell, at chemical potentials midway between those of the film's equilibria with its two neighbouring solids. In rev-vdW-DF2's tests of this slab with Cl, CO and an adatom, a finer k-mesh than the energies' moved an energy of adsorption by up to 0.01 eV (0.6%), a wider cell (where the site was the same) by 0.007 eV (0.3%), and more held layers by 0.02 eV (1.1%), where the percentages are of those energies' mean size. Its low work function can bring the program's warning of density in the vacuum, but 7.5 Å more vacuum moved the energies of HN(CH₃)₂, CH₃ and Br by at most 0.001 eV (0.1% of their binding).", "method": "Plane-wave PAW DFT. rev-vdW-DF2 made the structures and vibrations, from starts that learned potentials proposed, and r²SCAN+rVV10, optB88-vdW and RPBE are single points on those structures. optB88-vdW is close kin to rev-vdW-DF2, so their agreement shows little, and RPBE has no dispersion, so it binds large fragments too weakly. A star marks what is adsorbed. Each fragment is alone in its cell on a clean face, where a film that grows is crowded and rough. Energies are electronic, with no zero-point energy unless they say so. The slab is Sc32Si32, with its lowest 32 atoms held, in a cell of 1.16 nm² by 27.5 Å, with a dipole correction. Its k-mesh is 2×2 shifted for structures and 3×3 for energies, which are extrapolated from a Gaussian smearing of 0.2 eV. Each energy had a search for lower electronic states. rev-vdW-DF2's also tested for a magnet, and the other methods have spin only where it found one. Free molecules and solids were relaxed in rev-vdW-DF2 too, in cells and meshes of their own, and each method has one cutoff for them and the slab. Atoms count as bonded within 1.22 times the sum of their covalent radii plus 0.1 Å, and hollows of different stacking aren't told apart. Wavenumbers are with the slab held still, so by the reduced mass the stretch of a bond to one of its atoms is too low, by up to about half where that atom is much the lighter.", "search": "The learned potential PET-MAD relaxed 112 starts, which were made by docking it at random sites. It then tried 64 changes to the lowest. Another learned potential relaxed 144 more starts. DFT relaxed 3 of the proposed structures.", "known_errors": ["Against 9 binding energies of H, O and small molecules on Ru, Rh and Ir, derived from measurements, the mean absolute error was 0.33 eV (29% of the mean size) in rev-vdW-DF2, 0.49 (43%) in r²SCAN+rVV10, 0.33 (29%) in optB88-vdW and 0.29 (25%) in RPBE. In rev-vdW-DF2, all of them were too strong. RPBE's error is mostly that of NH₃ and two alkanes, which it binds too weakly or not at all. In rev-vdW-DF2, 7 differences between them of over 0.2 eV (0.61 on average) were 25% off, and 100% had the right sign. So rev-vdW-DF2 missed our pass mark (0.2 eV and 25%, with differences under 50% off and 85% right in sign). Trends between faces are barely tested. No measured case had a halogen, a precursor or a large ligand, or was on Mo or a compound.", "In all 26 whole reactions that were checked against tabulated enthalpies (of metal halides, carbonyls and RuO₄), all four methods put the way from the gaseous precursor to the film too far uphill, by a mean 1.6 to 1.9 eV a molecule (47% to 57% of the mean size). Their spread doesn't show this error, and how it's shared among the steps is unknown.", "A random 75 early fragments were searched again, about three times as hard and from another seed. In rev-vdW-DF2 that found a state over 0.1 eV lower (3% of a mean formation energy) in 6 of them, by at most 0.8 eV. The larger ones among them had had about 50 to 65 starts on PET-MAD, where later ones have 112."], "formation_energy_eV": {"reaction": "Sc(solid) + 2 CH4(g) + NH3(g) → Sc(CH3NCH2)* + 3 H2(g)", "rev-vdW-DF2": 1.16, "r²SCAN+rVV10": 1.28, "optB88-vdW": 1.02, "RPBE": 2.21, "range": "1.19 eV, 84% of their mean size (0.26 eV without RPBE)", "signs": "agree"}, "in_rev-vdW-DF2": {"bonded": "Sc to 4 Sc and 1 Si; C to 1 Sc; N to 1 Sc", "bonds_to_the_slab_Å": {"Sc1–Si(s)": [2.59], "Sc1–Sc(s)": [3.28, 3.29, 3.32, 3.32], "C2–Sc(s)": [2.46], "N5–Sc(s)": [2.21]}, "own_bonds_Å": {"Sc1–C2": 2.23, "C2–H3": 1.12, "C2–H4": 1.12, "Sc1–N5": 2.12, "C2–N5": 1.46, "N5–C6": 1.46, "C6–H7": 1.11, "C6–H8": 1.1, "C6–H9": 1.11}, "bader_charge_e": -0.34, "bader_charges_e": {"Sc1": 0.93, "C2": -0.24, "H3": -0.03, "H4": -0.05, "N5": -1.21, "C6": 0.32, "H7": -0.03, "H8": -0.01, "H9": -0.01}, "work_function_eV": {"clean": 2.93, "with_it": 2.99}, "d_band_centre_of_the_bonded_atoms_when_clean_eV": 1.38, "moment_of_the_cell_μB": 0.09, "largest_move_of_a_slab_atom_Å": 0.17, "wavenumbers_cm-1": "74 103 124 135 158 203 220 268 340 401 472 475 853 1006 1054 1087 1113 1156 1376 1394 1416 1439 2737 2776 2827 2898 2952", "poses_and_their_eV_above_it_on_the_structures_mesh": [["Sc to 4 Sc and 1 Si; C to 1 Sc; N to 1 Sc", 0.0], ["Sc to 4 Sc and 1 Si; C to 1 Sc; N to 1 Sc", 0.24], ["Sc to 4 Sc and 1 Si; C to 1 Sc; H to 1 Sc", 0.67]], "structure_Å": "Sc1 0.00 0.00 2.05; C2 1.96 -1.04 2.29; H3 2.93 -1.51 2.00; H4 2.11 -0.68 3.34; N5 0.83 -1.95 2.17; C6 0.58 -2.82 3.32; H7 0.46 -2.24 4.27; H8 -0.35 -3.40 3.17; H9 1.41 -3.53 3.48; Si(s) 0.02 -0.03 -0.55; Sc(s) -0.22 2.64 0.05; Sc(s) 2.68 -0.06 0.15; Sc(s) -2.66 -0.01 0.05; Sc(s) 0.29 -2.68 0.16"}, "run_times": ["a search for a fragment's poses with the learned potential PET-MAD (73 atoms): 788 s on 16 vCPUs (Intel Xeon).", "relaxations with a learned potential, and not DFT (73 atoms): 19 s on one shared H100.", "rev-vdW-DF2 relaxation of a slab, 4 runs (64 to 73 atoms): 66 to 569 s each on 16 vCPUs (AMD EPYC, Intel Xeon).", "rev-vdW-DF2 single point on a slab, with a search for lower electronic states, 3 runs (64 to 73 atoms): 44 to 553 s each on 16 vCPUs (AMD EPYC, Intel Xeon).", "r²SCAN+rVV10 single point on a slab, with a search for lower electronic states, 2 runs (64 to 73 atoms): 309 to 473 s each on 16 vCPUs (AMD EPYC, Intel Xeon).", "optB88-vdW single point on a slab, with a search for lower electronic states, 2 runs (64 to 73 atoms): 57 to 806 s each on 16 vCPUs (Intel Xeon).", "RPBE single point on a slab, with a search for lower electronic states, 2 runs (64 to 73 atoms): 38 to 321 s each on 16 vCPUs (AMD EPYC).", "rev-vdW-DF2 force constants of an adsorbate by finite differences in the DFT code, 2 runs (73 atoms): 523 to 865 s each on 16 vCPUs (AMD EPYC)."]}